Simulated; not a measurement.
{"formula": "Nb2PS10", "space_group": "P2_12_12", "property": "point defect", "of": {"defect": "P vacancy"}, "method": {"name": "r²SCAN+rVV10 supercell at one k-point, searched from several starting structures in PBEsol, corrected for its size, and set against HSE06's band edges", "program": "VASP 6.6.1, with our DFT code for the band edges and the permittivity, and pydefect 0.10.1 for the correction", "known_error": "This sort of defect wasn't checked systematically, but donors' levels deeper than 0.1 eV were 0.4 eV from measured ones on average, and anion vacancies' 0.6 eV; formation energies were 0.5 eV off for Schottky and Frenkel pairs, nearly all in halides, and a like calculation of neutral oxygen vacancies was 0.8 eV off."}, "notes": ["Charges from +3 to −1 were calculated, in a supercell of 104 atoms whose images lie 14.4 Å apart. There, at one mean-value k-point, away from Γ, VASP relaxed 15 defect structures with PBEsol, and then, with r²SCAN+rVV10, the best at each charge that the defect held. A relaxation stops, often at its first step in the second functional, once it is predicted to gain under 4 meV more in the first or 8 meV in the second, and that gain is counted. One that runs out of steps may have up to 50 meV left. The size correction (after Kumagai and Oba) uses a static permittivity of 4.8 to 7.5 by axis.", "Only the nearest neighbours are listed, so longer bonds may be left out.", "The remaining notes are on the crystal's structure and ground state.", "The gap in r²SCAN+rVV10 is typically 20 to 30% too narrow, by our tests."], "caution": "Some of these results are doubtful; see the notes after them.", "structure": {"cell": {"a": 12.991, "b": 13.84, "c": 7.195}, "sites": [["Nb", "4c", 0.0827, 0.2457, 0.4394], ["Nb", "4c", 0.2093, 0.748, 0.4314], ["P", "4c", 0.0571, 0.6539, 0.1226], ["S", "4c", 0.0601, 0.6187, 0.3997], ["S", "4c", 0.0663, 0.8128, 0.6464], ["S", "4c", 0.0655, 0.8765, 0.3901], ["S", "4c", 0.0716, 0.5327, 0.9455], ["S", "4c", 0.0736, 0.2718, 0.0804], ["S", "4c", 0.1508, 0.357, 0.6815], ["S", "4c", 0.1704, 0.1074, 0.596], ["S", "4c", 0.1902, 0.7238, 0.0713], ["S", "4c", 0.2001, 0.3869, 0.4196], ["S", "4c", 0.2211, 0.1325, 0.3328]], "relaxed_in": "r²SCAN+rVV10", "starting_structure": "a measured one from the Crystallography Open Database"}, "values": {"host_band_gap_eV": 2.36, "stable_charges": [0, -1], "further_charges_may_be_stable": true, "transition_levels": [{"charges": "0/-1", "above_valence_band_eV": 1.12, "below_conduction_band_eV": 1.24}], "formation_energy_with_fermi_level_at_valence_band_top_eV": {"0": 1.76, "-1": 2.88}, "formation_energy_with_fermi_level_in_mid_gap_eV": 1.7, "growth_for_these_energies": {"favours_the_defect": "most", "chemical_potentials_from_elements_at_0_K_eV": {"P": -1.12}, "in_equilibrium_with": ["solid NbS₃ from the Materials Project", "solid Nb₄P₂S₂₁ from the Materials Project"]}, "opposite_growth": {"chemical_potentials_from_elements_at_0_K_eV": {"P": -0.63}, "in_equilibrium_with": ["solid NbS₃ from the Materials Project", "solid NbP₂S₈ from the Materials Project"], "adds_to_formation_energy_eV": 0.49}, "unpaired_electrons": {"0": 1, "-1": 0}, "capture_of_a_carrier": {"charge_before": 0, "captures": "electron", "zero_phonon_line_eV": 1.24, "relaxation_energy_eV": 0.18, "mean_phonon_energy_meV": 44, "huang_rhys_factor": null, "classical_barrier_to_nonradiative_capture_eV": null, "emission_peak_if_radiative_eV": 1.06, "emission_width_at_300_K_eV": 0.25}}, "ground_state": {"method": "r²SCAN+rVV10", "program": "our DFT code", "energy_above_hull_meV_per_atom": 0, "magnetic_order": "none"}, "notes_on_the_results": {"notes": ["Aligned by the mean electrostatic potential, HSE06's valence-band top lies 0.38 eV below r²SCAN+rVV10's, and its conduction-band bottom 0.32 eV above r²SCAN+rVV10's, whose gap is 1.65 eV with the supercell's settings. Unless it is said below, a deep level stays put while those edges move, so its depth changes by that edge's shift.", "It isn't known whether the defect can turn positive.", "At a charge of 0, with one unpaired electron and 55% of the atoms' spin on one S, one S atom nearby moves 1.3 Å towards the site, and then has 2 S at 2.06 Å, while one other S atom moves 0.9 Å. At a charge of −1, one S atom nearby moves 1.2 Å towards the site, and then has 2 S at 2.06 Å, while one other S atom moves 1.0 Å.", "At a charge of +1 it or the atoms near it can rearrange, but the best such structure that was found seems to miss being stable by 0.45 eV (which isn't settled) where it comes nearest: one S atom nearby moves 1.0 Å towards the site, and then has 2 S at 1.99 to 2.30 Å, while 4 other S atoms move 0.5 to 0.7 Å.", "At a charge of 0 the defect can capture an electron from the conduction-band bottom, which frees 1.24 eV. The atoms then move, by 2.4 amu^½ Å in mass-weighted distance, and give 0.18 eV to phonons, so the emission peaks at 1.06 eV. By the forces that set off that motion, the phonons' mean energy is 44 meV. That makes the band 0.21 eV wide at half its height in the cold, and 0.25 eV at 300 K. The classical barrier to capture and the Huang–Rhys factor are too sensitive to the small forces that were left on the initial structure to be given. Any error in HSE06's gap passes into these energies. Stiff modes rule the phonons' mean energy, so a Huang–Rhys factor made from it would be a lower bound. The electron is taken from its band's edge, though by this method it first traps itself in this crystal, by 0.27 eV, which would lower the zero-phonon line by as much. In our tests in GaN, this method's emission peaks were 0.15 to 0.9 eV too low.", "This method gives each carrier all of its band edge's move from r²SCAN to HSE06, or none of it, though a carrier may really take a part. Carriers that several atoms near the defect share are given none, which may leave the calculated state too low at a charge of 0. Carriers in a wide orbital are given all of it, which raises the calculated state by 0.8 eV at a charge of +1, and may be too much. So the energy at a charge of +1 turns on that, and isn't settled.", "The charge +1 would be stable if its energy weren't taken to move with the valence-band top from r²SCAN to HSE06. In our runs HSE06 gave about two thirds of such defects a positive charge, so any level near that band may be wrong, and +1 may be stable.", "These numbers aren't settled, and are only for information. With the Fermi level at the valence-band top, the formation energy came out at 2.21 eV at a charge of +1."]}, "run_times": {"this_property": ["Our DFT code, r²SCAN single point (52 atoms, 8 k-points): 29 s on 4 vCPUs (Intel Xeon 6975P-C).", "Our DFT code, r²SCAN single point (52 atoms, 32 k-points): 21 s on 16 vCPUs (AMD EPYC).", "Our DFT code, r²SCAN single point with band energies, 2 runs (52 atoms, 8 k-points): 4 s (bands at 36 k-points) and 5 s (bands at 52 k-points) on one H100 GPU.", "Our DFT code, r²SCAN single point with band energies, 4 runs (52 atoms): from 34 s (16 k-points, bands at 4 k-points) to 1.9 min (8 k-points, bands at 8 k-points) on 4 vCPUs, summing to 4.8 min.", "Our DFT code, HSE06 single point with band energies (52 atoms, 4 k-points, bands at 3 k-points): 6.0 min on 32 vCPUs (AMD EPYC).", "Our DFT code, r²SCAN DFPT Γ-point phonons, permittivity and Born charges with their ground state (52 atoms, 16 k-points, further k-points of its own for the field's response): 8.5 min on 16 vCPUs (AMD EPYC).", "pydefect, finite-size charge corrections, 16 runs: 2 to 7 s each on 4 vCPUs, summing to 45 s.", "Its runs, timed or not, include those on the perfect crystal, and any on an element, but not those behind its hull of competing phases."]}}